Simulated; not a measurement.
{"material": "P6/mmm BaAg₅(10-10) on P2₁/c Co₂Al₉(001)", "family": "joints between two conductors", "design": {"substrate": "Co2Al9", "film": "BaAg5", "fit": 1}, "method": "One abrupt interface between two stoichiometric slabs in vacuum, at 0 K, with the film strained to the substrate. Each crystal was relaxed beforehand in r²SCAN+rVV10 in VASP. The learned potential PET-MAD ranked its faces and endings, and with D3 chose the arrangement, and but for a ferromagnet set the film's thinning and inner displacements and each slab's far face, which DFT holds as they are. r²SCAN+rVV10 in our DFT code (PAW, 480 eV, dipole correction) relaxed up to 6 Å on each side of the interface, and the same atoms of each slab alone, for up to three pairs of endings. The values are those of the pair with the highest work of separation less what its two cuts cost in the potential.", "check_against_measurements": {"summary": "The works were compared with published values for 30 pairs. The 6 pairs of solid elements, whose values rest on estimated surface energies, were 0.27 J/m² off (root mean square), but the 24 of a metal on a carbide, nitride or boride, mostly measured as liquid drops and then raised by 28% (the median by which the solid metals' calculated surface energies exceed their liquids' measured surface tensions), were 1.3 J/m² too high on average, and their differences hardly beat predicting none (1.15 against 1.26 J/m²). The work functions of 41 faces, nearly all of elements, were 0.31 eV off, and 0.11 eV too low on average. Works between other compounds, and the distance, are unchecked. About a fifth of the library was added after this comparison: most of its magnets, ordered alloys and semimetals, every crystal of over 24 atoms, and those with Pr, Nd or a noble gas.", "properties": {"work of separation": {"bar": "missed, with an error in a change of 1.18 J/m², against a bar of 0.45 and 1.44 for predicting no change", "least_change_taken_as_resolved": "1.45 J/m²"}, "contact potential": {"bar": "missed, with an error in a change of 0.41 eV, against a bar of 0.30 and 0.82 for predicting no change", "least_change_taken_as_resolved": "0.45 eV"}}}, "known_limit": "Where a line on other endings gives only their values, their warnings weren't printed. Such an ending may have a field, charge in its bands, next to no gap or rearranged atoms, as about half of those in a test of junctions did.", "warnings": ["Nothing tests whether the two crystals would react, or whether this interface could be grown. Other faces, endings or oxygen contents can give very different values."], "caution": "Some of these results are doubtful; see the notes after them.", "substrate": {"formula": "Co2Al9", "space_group": "P2_1/c", "lattice_lengths_A": [6.127, 6.216, 8.448], "face": "(001)", "cells_in_the_ending": 1, "outer_planes_before_relaxing": "Co, Al₂ at 0.5 Å, Al₂ at 0.9 Å, Co at 1.4 Å", "bare_work_function_eV": 4.34}, "film": {"formula": "BaAg5", "space_group": "P6/mmm", "lattice_lengths_A": [5.825, 5.825, 4.541], "face": "(10-10)", "cells_in_the_ending": 1, "outer_planes_before_relaxing": "Ag, Ag₂ at 0.8 Å, Ag at 1.7 Å", "bare_work_function_eV": 4.13}, "fit": "6 cells of BaAg₅(10-10) on 4 of Co₂Al₉(001), with [0001] along [110], in 152.3 Å² and 240 atoms; the film is strained by +0.0% and −4.0% in the plane and +3.1% along its normal", "values": {"work_of_separation_J_per_m2": 1.96, "shortest_distance_across_A": 2.5, "contact_potential_eV": -0.22}, "standard_errors": {"work_of_separation_J_per_m2": 0.01, "contact_potential_eV": 0.1, "shortest_distance_across_A": 0.04}, "definitions": {"work_of_separation_J_per_m2": "The energy to part the interface into two relaxed slabs, with the film still strained.", "shortest_distance_across_A": "The shortest distance between an atom of the substrate and one of the film.", "contact_potential_eV": "The film's work function less the substrate's, on the bare faces that join.", "standard_errors": "Rough allowances for tied endings, a field in a slab or charge in r²SCAN's bands. They aren't statistical, and leave out the method's own error."}, "search": ["the learned potential PET-MAD, with D3's dispersion, relaxed 32 placings of 4 pairs of endings, and has a work of separation of 2.22 J/m² for this one", "Co₂Al₉ ends, before relaxing and in one cell of its face, in Co, Al₂ at 0.5 Å, Al₂ at 0.9 Å, Co at 1.4 Å", "BaAg₅ ends, before relaxing and in one cell of its face, in Ag, Ag₂ at 0.8 Å, Ag at 1.7 Å"], "other_endings": ["in the same DFT with Co₂Al₉ ending in Al, Al₃ at 0.4 Å, Al at 0.7 Å, Co at 1.8 Å, which ranks 0.02 J/m² behind: contact potential −0.02 eV and work of separation 1.94 J/m²", "in the same DFT with BaAg₅ ending in BaAg, Ag at 1.7 Å, Ag₂ at 2.5 Å, which ranks 0.38 J/m² behind: contact potential −1.56 eV and work of separation 1.58 J/m²", "another pair of endings ties with the first, in this ranking or in the potential's alone, so its values could have come first"], "bonding": "shortest distance across 2.50 Å (Ag–Al, the film's atom first); contacts within 1.17 times their covalent radii and 0.7 Å of both atoms' shortest: Ag–Al 33.5 per nm² at 2.50–3.06 Å, Ag–Co 13.8 per nm² at 2.56–3.07 Å", "structure": {"cell_A": [[6.127, 6.216, 0.0], [-12.254, 12.431, 0.0], [0.0, 0.0, 40.32]], "symbols": "Al Al Al Al Al Co Al Al Al Al Co Al Al Al Al Al Co Al Al Al Al Co Al Al Al Al Al Co Al Al Al Al Co Al Al Al Al Al Co Al Al Al Al Co Al Al Al Al Al Co Al Al Al Al Co Al Al Al Al Al Co Al Al Al Al Co Al Al Al Al Al Co Al Al Al Al Co Al Al Al Al Al Co Al Al Al Al Co Al Al Al Al Al Co Al Al Al Al Co Al Al Al Al Al Co Al Al Al Al Co Al Al Al Al Al Co Al Al Al Al Co Al Al Al Al Al Co Al Al Al Al Co Ba Ag Ag Ag Ag Ag Ba Ag Ag Ag Ag Ag Ba Ag Ag Ag Ag Ag Ba Ag Ag Ag Ag Ag Ba Ag Ag Ag Ag Ag Ba Ag Ag Ag Ag Ag Ba Ag Ag Ag Ag Ag Ba Ag Ag Ag Ag Ag Ba Ag Ag Ag Ag Ag Ba Ag Ag Ag Ag Ag Ba Ag Ag Ag Ag Ag Ba Ag Ag Ag Ag Ag Ba Ag Ag Ag Ag Ag Ba Ag Ag Ag Ag Ag Ba Ag Ag Ag Ag Ag Ba Ag Ag Ag Ag Ag Ba Ag Ag Ag Ag Ag Ba Ag Ag Ag Ag Ag", "substrate_atoms": 132, "positions_from_the_learned_potential_A": [[-6.21, 6.68, 7.08], [-3.65, 7.98, 7.19], [-1.37, 9.28, 7.16], [-4.98, 10.55, 7.26], [-2.51, 11.68, 7.64], [-5.59, 8.57, 8.48], [-1.59, 7.57, 9.22], [-4.65, 6.44, 9.25], [-3.48, 9.56, 9.42], [-0.48, 10.64, 9.43], [-2.55, 11.71, 10.06], [-5.64, 8.63, 11.01], [-3.18, 7.43, 11.42], [-0.78, 6.21, 11.43], [-4.5, 11.2, 11.47], [-2.05, 10.03, 11.77], [-5.15, 6.95, 12.81], [-1.05, 8.03, 13.42], [-4.27, 9.15, 13.4], [-3.17, 12.08, 13.65], [0.01, 10.98, 13.66], [-2.12, 9.99, 14.2], [-5.29, 6.85, 15.19], [-2.9, 8.0, 15.45], [-0.65, 9.36, 16.03], [-3.76, 10.44, 16.13], [-1.58, 11.85, 15.67], [-4.82, 8.46, 17.0], [-0.1, 7.07, 17.65], [-4.09, 6.29, 17.54], [-2.39, 8.36, 18.11], [-6.35, 10.03, 18.11], [-1.85, 10.96, 17.83], [-6.21, 12.9, 7.08], [-3.65, 14.2, 7.19], [-7.5, 9.28, 7.16], [-4.98, 16.77, 7.26], [-8.64, 11.68, 7.64], [-5.59, 14.79, 8.48], [-1.59, 13.79, 9.22], [-4.65, 12.65, 9.25], [-3.48, 15.78, 9.42], [-6.6, 10.64, 9.43], [-8.68, 11.71, 10.06], [-5.64, 14.85, 11.01], [-3.18, 13.64, 11.42], [-0.78, 12.43, 11.43], [-10.63, 11.2, 11.47], [-8.17, 10.03, 11.77], [-5.15, 13.16, 12.81], [-7.28, 7.98, 13.35], [-4.22, 15.35, 13.42], [-9.3, 12.1, 13.7], [-6.17, 11.14, 13.62], [-8.22, 10.03, 14.23], [-5.12, 13.0, 15.26], [-2.76, 14.4, 15.62], [-6.33, 9.39, 15.51], [-9.96, 10.6, 16.15], [-7.7, 11.89, 15.76], [-4.77, 14.64, 17.03], [-6.89, 7.31, 17.46], [-3.46, 12.72, 17.71], [-8.94, 9.13, 18.36], [-6.73, 15.64, 18.0], [-8.21, 11.42, 18.0], [-0.08, 0.47, 7.08], [-9.78, 14.2, 7.19], [-7.5, 15.49, 7.16], [1.15, 4.34, 7.26], [3.62, 5.47, 7.64], [0.54, 2.36, 8.48], [-7.72, 13.79, 9.22], [-10.78, 12.65, 9.25], [2.64, 3.35, 9.42], [-6.6, 16.85, 9.43], [3.58, 5.49, 10.06], [0.48, 2.41, 11.01], [-9.31, 13.64, 11.42], [-6.9, 12.43, 11.43], [1.63, 4.99, 11.47], [-8.17, 16.24, 11.77], [-11.27, 13.16, 12.81], [-7.32, 14.14, 13.38], [1.9, 2.91, 13.4], [3.12, 5.96, 13.69], [-6.16, 17.41, 13.69], [-8.19, 16.26, 14.23], [-11.28, 13.12, 15.27], [-8.88, 14.52, 15.63], [-6.2, 15.48, 15.39], [2.03, 4.42, 15.72], [4.61, 5.37, 16.05], [1.31, 2.45, 16.98], [-6.25, 12.84, 17.74], [-9.63, 13.18, 17.79], [2.75, 3.71, 18.41], [-0.44, 3.9, 17.89], [4.56, 5.32, 18.44], [-0.08, 6.68, 7.08], [2.48, 7.98, 7.19], [-1.37, 3.06, 7.16], [1.15, 10.55, 7.26], [-2.51, 5.47, 7.64], [0.54, 8.57, 8.48], [4.54, 7.57, 9.22], [1.47, 6.44, 9.25], [2.64, 9.56, 9.42], [-0.48, 4.42, 9.43], [-2.55, 5.49, 10.06], [0.48, 8.63, 11.01], [2.95, 7.43, 11.42], [5.35, 6.21, 11.43], [-4.5, 4.99, 11.47], [-2.05, 3.81, 11.77], [0.98, 6.95, 12.81], [-1.15, 1.77, 13.32], [1.95, 9.07, 13.34], [-3.07, 5.94, 13.66], [-0.03, 5.01, 13.72], [-2.11, 3.83, 14.21], [1.01, 7.02, 15.2], [3.45, 8.19, 15.62], [-0.23, 3.09, 15.4], [1.92, 10.46, 15.61], [-1.71, 5.52, 15.95], [1.53, 8.54, 16.99], [-0.15, 0.8, 17.76], [2.61, 6.46, 17.63], [-3.17, 3.86, 18.17], [0.32, 10.13, 18.27], [-1.87, 5.85, 18.31], [3.72, 8.34, 33.24], [-2.92, 5.75, 33.11], [1.67, 10.41, 31.4], [-1.89, 4.7, 30.6], [0.13, 2.66, 30.6], [3.72, 8.34, 29.75], [1.67, 10.41, 28.01], [-0.88, 3.68, 28.01], [3.72, 8.34, 26.28], [0.14, 2.64, 25.41], [-1.9, 4.72, 25.41], [5.76, 6.27, 24.54], [3.64, 8.29, 22.81], [-2.89, 5.76, 22.75], [1.6, 10.59, 20.93], [-1.79, 4.33, 20.48], [0.57, 2.57, 19.86], [4.05, 8.01, 19.23], [-4.45, 16.63, 33.24], [1.17, 1.6, 33.11], [5.76, 6.27, 31.4], [-10.06, 12.99, 30.6], [-8.04, 10.94, 30.6], [-4.45, 16.63, 29.75], [5.76, 6.27, 28.01], [-9.05, 11.97, 28.01], [-4.45, 16.63, 26.28], [-8.03, 10.93, 25.41], [-10.07, 13.0, 25.41], [-2.41, 14.56, 24.54], [-4.5, 16.63, 22.81], [1.06, 1.62, 22.82], [5.7, 6.37, 20.88], [-10.03, 12.85, 20.58], [-8.12, 10.88, 20.47], [-4.77, 17.14, 18.79], [-0.36, 12.48, 33.24], [-7.0, 9.89, 33.11], [-2.41, 14.55, 31.4], [-5.97, 8.85, 30.6], [-3.96, 6.8, 30.6], [-0.37, 12.48, 29.75], [-2.41, 14.56, 28.01], [-4.96, 7.82, 28.01], [-0.37, 12.48, 26.28], [-3.94, 6.79, 25.41], [-5.99, 8.86, 25.41], [1.67, 10.41, 24.54], [-0.38, 12.45, 22.92], [-6.98, 9.95, 22.86], [-2.47, 14.58, 21.25], [-6.03, 8.74, 20.4], [-3.77, 7.03, 20.12], [-0.17, 12.32, 19.58], [0.66, 5.23, 33.24], [0.14, 8.86, 33.11], [-1.39, 7.3, 31.4], [1.18, 7.81, 30.6], [3.19, 5.76, 30.6], [0.65, 5.23, 29.75], [-1.39, 7.31, 28.01], [2.18, 6.79, 28.01], [0.65, 5.23, 26.28], [3.21, 5.75, 25.41], [1.16, 7.83, 25.41], [2.69, 3.16, 24.54], [0.6, 5.2, 22.91], [0.1, 8.85, 22.69], [-1.17, 7.11, 20.82], [1.32, 8.09, 19.86], [3.07, 5.75, 20.57], [0.67, 5.4, 19.56], [-7.51, 13.52, 33.24], [4.23, 4.71, 33.11], [2.7, 3.16, 31.4], [-6.99, 16.1, 30.6], [-4.98, 14.05, 30.6], [-7.52, 13.52, 29.75], [2.7, 3.16, 28.01], [-5.99, 15.07, 28.01], [-7.52, 13.52, 26.28], [-4.96, 14.04, 25.41], [-7.01, 16.11, 25.41], [-5.47, 11.45, 24.54], [-7.44, 13.5, 22.93], [4.26, 4.76, 22.91], [2.8, 3.1, 21.27], [-6.9, 16.14, 20.54], [-4.87, 14.22, 19.81], [-7.69, 13.66, 19.62], [-3.43, 9.38, 33.24], [-3.94, 13.0, 33.11], [-5.47, 11.45, 31.4], [-2.91, 11.95, 30.6], [-0.89, 9.91, 30.6], [-3.43, 9.37, 29.75], [-5.47, 11.45, 28.01], [-1.9, 10.93, 28.01], [-3.43, 9.38, 26.28], [-0.88, 9.9, 25.41], [-2.92, 11.97, 25.41], [-1.39, 7.3, 24.54], [-3.49, 9.36, 22.75], [-3.99, 12.94, 22.79], [-5.53, 11.61, 20.82], [-2.84, 12.14, 20.28], [-1.26, 9.8, 20.33], [-3.99, 10.04, 19.08]], "relaxed_positions_A": [[-6.21, 6.68, 7.08], [-3.65, 7.98, 7.19], [-1.37, 9.28, 7.16], [-4.98, 10.55, 7.26], [-2.51, 11.68, 7.64], [-5.59, 8.57, 8.48], [-1.59, 7.57, 9.22], [-4.65, 6.44, 9.25], [-3.48, 9.56, 9.42], [-0.48, 10.64, 9.43], [-2.55, 11.71, 10.06], [-5.64, 8.63, 11.01], [-3.18, 7.43, 11.42], [-0.78, 6.21, 11.43], [-4.5, 11.2, 11.47], [-2.05, 10.03, 11.77], [-5.15, 6.95, 12.81], [-1.06, 8.01, 13.45], [-4.26, 9.15, 13.44], [-3.15, 12.09, 13.63], [0.02, 10.98, 13.66], [-2.12, 9.99, 14.22], [-5.24, 6.85, 15.21], [-2.87, 8.01, 15.51], [-0.6, 9.42, 16.03], [-3.76, 10.42, 16.12], [-1.59, 11.87, 15.66], [-4.83, 8.48, 17.05], [-0.08, 7.12, 17.69], [-4.08, 6.31, 17.59], [-2.42, 8.38, 18.2], [-6.42, 10.02, 18.12], [-1.82, 10.97, 17.82], [-6.21, 12.9, 7.08], [-3.65, 14.2, 7.19], [-7.5, 9.28, 7.16], [-4.98, 16.77, 7.26], [-8.64, 11.68, 7.64], [-5.59, 14.79, 8.48], [-1.59, 13.79, 9.22], [-4.65, 12.65, 9.25], [-3.48, 15.78, 9.42], [-6.6, 10.64, 9.43], [-8.68, 11.71, 10.06], [-5.64, 14.85, 11.01], [-3.18, 13.64, 11.42], [-0.78, 12.43, 11.43], [-10.63, 11.2, 11.47], [-8.17, 10.03, 11.77], [-5.15, 13.16, 12.81], [-7.3, 7.94, 13.38], [-4.22, 15.35, 13.45], [-9.28, 12.13, 13.68], [-6.15, 11.12, 13.62], [-8.22, 10.01, 14.24], [-5.11, 13.01, 15.27], [-2.77, 14.4, 15.64], [-6.31, 9.37, 15.5], [-9.97, 10.58, 16.18], [-7.72, 11.84, 15.76], [-4.78, 14.63, 17.08], [-6.88, 7.28, 17.5], [-3.47, 12.72, 17.75], [-8.96, 9.14, 18.41], [-6.78, 15.63, 18.03], [-8.26, 11.44, 18.01], [-0.08, 0.47, 7.08], [-9.78, 14.2, 7.19], [-7.5, 15.49, 7.16], [1.15, 4.34, 7.26], [3.62, 5.47, 7.64], [0.54, 2.36, 8.48], [-7.72, 13.79, 9.22], [-10.78, 12.65, 9.25], [2.64, 3.35, 9.42], [-6.6, 16.85, 9.43], [3.58, 5.49, 10.06], [0.48, 2.41, 11.01], [-9.31, 13.64, 11.42], [-6.9, 12.43, 11.43], [1.63, 4.99, 11.47], [-8.17, 16.24, 11.77], [-11.27, 13.16, 12.81], [-7.31, 14.13, 13.4], [1.91, 2.9, 13.42], [3.11, 5.97, 13.71], [-6.14, 17.41, 13.72], [-8.19, 16.25, 14.25], [-11.26, 13.14, 15.28], [-8.88, 14.51, 15.66], [-6.2, 15.48, 15.42], [2.05, 4.41, 15.73], [4.63, 5.4, 16.06], [1.31, 2.47, 17.0], [-6.33, 12.87, 17.7], [-9.6, 13.26, 17.89], [2.73, 3.76, 18.44], [-0.4, 3.92, 17.95], [4.57, 5.34, 18.42], [-0.08, 6.68, 7.08], [2.48, 7.98, 7.19], [-1.37, 3.06, 7.16], [1.15, 10.55, 7.26], [-2.51, 5.47, 7.64], [0.54, 8.57, 8.48], [4.54, 7.57, 9.22], [1.47, 6.44, 9.25], [2.64, 9.56, 9.42], [-0.48, 4.42, 9.43], [-2.55, 5.49, 10.06], [0.48, 8.63, 11.01], [2.95, 7.43, 11.42], [5.35, 6.21, 11.43], [-4.5, 4.99, 11.47], [-2.05, 3.81, 11.77], [0.98, 6.95, 12.81], [-1.14, 1.76, 13.35], [1.95, 9.07, 13.35], [-3.05, 5.97, 13.66], [-0.02, 5.0, 13.72], [-2.1, 3.83, 14.21], [1.01, 7.0, 15.22], [3.42, 8.18, 15.59], [-0.22, 3.11, 15.42], [1.97, 10.48, 15.61], [-1.66, 5.54, 15.95], [1.55, 8.58, 17.0], [-0.09, 0.81, 17.85], [2.63, 6.52, 17.71], [-3.15, 3.87, 18.21], [0.34, 10.16, 18.29], [-1.85, 5.88, 18.28], [3.75, 8.34, 33.32], [-2.89, 5.74, 33.19], [1.71, 10.41, 31.48], [-1.86, 4.7, 30.68], [0.16, 2.65, 30.69], [3.75, 8.34, 29.83], [1.71, 10.41, 28.1], [-0.85, 3.68, 28.1], [3.75, 8.34, 26.37], [0.17, 2.64, 25.5], [-1.87, 4.71, 25.5], [5.79, 6.26, 24.63], [3.63, 8.27, 22.86], [-2.86, 5.75, 22.83], [1.61, 10.57, 21.04], [-1.78, 4.38, 20.52], [0.58, 2.62, 19.97], [4.11, 8.04, 19.33], [-4.42, 16.62, 33.32], [1.2, 1.6, 33.19], [5.79, 6.26, 31.48], [-10.03, 12.98, 30.68], [-8.01, 10.94, 30.69], [-4.42, 16.62, 29.83], [5.79, 6.27, 28.1], [-9.02, 11.96, 28.1], [-4.42, 16.62, 26.37], [-8.0, 10.93, 25.5], [-10.04, 13.0, 25.5], [-2.38, 14.55, 24.63], [-4.5, 16.57, 22.82], [1.13, 1.58, 22.89], [5.74, 6.37, 20.96], [-9.99, 12.83, 20.61], [-8.05, 10.87, 20.49], [-4.8, 17.17, 18.76], [-0.33, 12.48, 33.32], [-6.97, 9.89, 33.19], [-2.38, 14.55, 31.48], [-5.94, 8.84, 30.68], [-3.93, 6.79, 30.69], [-0.34, 12.48, 29.83], [-2.38, 14.55, 28.1], [-4.93, 7.82, 28.1], [-0.34, 12.48, 26.37], [-3.91, 6.78, 25.5], [-5.95, 8.86, 25.5], [1.7, 10.41, 24.63], [-0.37, 12.42, 22.99], [-6.95, 9.93, 22.93], [-2.39, 14.57, 21.27], [-5.9, 8.73, 20.46], [-3.71, 6.94, 20.21], [-0.14, 12.33, 19.64], [0.69, 5.23, 33.32], [0.18, 8.85, 33.19], [-1.36, 7.3, 31.48], [1.21, 7.81, 30.68], [3.22, 5.76, 30.69], [0.68, 5.23, 29.83], [-1.36, 7.3, 28.1], [2.22, 6.78, 28.1], [0.68, 5.23, 26.37], [3.24, 5.75, 25.5], [1.19, 7.82, 25.5], [2.73, 3.16, 24.63], [0.6, 5.14, 22.97], [0.11, 8.87, 22.78], [-1.12, 7.14, 20.92], [1.37, 8.12, 19.87], [3.1, 5.77, 20.61], [0.68, 5.45, 19.61], [-7.48, 13.52, 33.32], [4.26, 4.71, 33.19], [2.73, 3.15, 31.48], [-6.96, 16.09, 30.68], [-4.95, 14.05, 30.69], [-7.49, 13.51, 29.83], [2.73, 3.16, 28.1], [-5.95, 15.07, 28.1], [-7.49, 13.52, 26.37], [-4.93, 14.04, 25.5], [-6.98, 16.11, 25.5], [-5.44, 11.44, 24.63], [-7.47, 13.47, 23.01], [4.28, 4.76, 22.97], [2.84, 3.1, 21.32], [-6.88, 16.16, 20.56], [-4.86, 14.23, 19.85], [-7.62, 13.64, 19.72], [-3.39, 9.37, 33.32], [-3.91, 13.0, 33.19], [-5.44, 11.44, 31.48], [-2.88, 11.95, 30.68], [-0.86, 9.9, 30.69], [-3.4, 9.37, 29.83], [-5.44, 11.45, 28.1], [-1.87, 10.93, 28.1], [-3.4, 9.37, 26.37], [-0.85, 9.89, 25.5], [-2.89, 11.96, 25.5], [-1.36, 7.3, 24.63], [-3.48, 9.33, 22.78], [-3.95, 12.96, 22.88], [-5.49, 11.6, 20.98], [-2.83, 12.14, 20.35], [-1.24, 9.82, 20.36], [-4.03, 10.17, 19.0]], "largest_force_eV_per_A": 0.028}, "notes_on_the_results": {"warnings": ["The interface has rearranged, moving an atom of Al in Co₂Al₉ by 1.6 Å. The work includes that, and another search could end elsewhere."]}, "run_times": ["structure search with the learned potential PET-MAD and D3 (240 atoms): 610 s on 16 vCPUs (AMD EPYC).", "r²SCAN+rVV10 relaxation of a slab in our DFT code, 7 runs (108 to 240 atoms): 100 to 1,703 s each on 16 vCPUs (AMD EPYC, Intel Xeon).", "r²SCAN+rVV10 single point of a slab in our DFT code, 7 runs (108 to 240 atoms): 76 to 744 s each on 16 vCPUs (AMD EPYC, Intel Xeon)."]}